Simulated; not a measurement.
{"formula": "YbFeF5", "space_group": "C2/c", "property": "a calculation that gave no result", "of": {"calculation": "relaxation and ground state"}, "method": {"name": "r²SCAN+U (U = 2.5 eV on Fe)", "program": "dft"}, "structure": {"cell": {"a": 8.931, "b": 6.684, "c": 7.443, "beta": 114.54}, "sites": [["Yb", "4e", 0, 0.4498, 0.25], ["Fe", "4a", 0, 0, 0], ["F", "4e", 0, 0.113, 0.25], ["F", "8f", 0.0085, 0.3104, 0.965], ["F", "8f", 0.2369, 0.02, 0.6226]], "relaxed_in": null, "starting_structure": "a guess, made by putting other elements into another crystal's structure, and relaxing or resizing it with learned potentials"}, "notes_on_the_results": {"notes": ["The electrons settled in another state when the bands were calculated."]}, "run_times": {"relaxation_and_ground_state": ["The learned potential PET-OMat, first guess at the structure, which DFT may not use (14 atoms): 7 s on 4 vCPUs (Intel Xeon).", "r²SCAN+U single point, 6 runs (14 atoms): from 53 s (128 k-points, light settings) to 8.2 min (48 k-points, spin-polarised) on 4 vCPUs, summing to 28 min.", "r²SCAN+U single point, 12 runs (spin-polarised): from 37 s (14 atoms, 128 k-points, light settings) to 36 min (28 atoms, 64 k-points, light settings) on 16 vCPUs, summing to 2.2 h.", "r²SCAN+U single point, 2 runs (14 atoms, 432 k-points, spin-polarised): 11 to 12 min each on 32 vCPUs (AMD EPYC).", "r²SCAN+U search for the lowest filling of the orbitals, 2 runs (14 atoms, 16 k-points, spin-polarised, light settings): 7.2 to 7.3 min each on 4 vCPUs (AMD EPYC).", "r²SCAN+U relaxation, with its SCF unconverged (14 atoms, 243 k-points, spin-polarised): 3.4 min on 16 vCPUs (AMD EPYC).", "r²SCAN+U relaxation, 2 runs (14 atoms, spin-polarised, 6 steps): 8.5 min (432 k-points) and 15 min (243 k-points) on 16 vCPUs (AMD EPYC).", "r²SCAN+U single point, with its SCF unconverged, 3 runs (spin-polarised): from 3.2 min (28 atoms, 64 k-points, light settings) to 13 min (14 atoms, 432 k-points) on 16 vCPUs (AMD EPYC), summing to 21 min.", "r²SCAN+U single point with band energies, with its SCF unconverged, 6 runs (14 atoms, 432 k-points, bands at 591 k-points, spin-polarised): 11 to 24 min each on 16 vCPUs (AMD EPYC), summing to 93 min.", "r²SCAN+U single point with band energies, 3 runs (14 atoms, 432 k-points, bands at 591 k-points, spin-polarised): 18 to 21 min each on 32 vCPUs (AMD EPYC), summing to 58 min.", "Together these used 119 vCPU-hours."]}}